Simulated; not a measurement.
{"reaction": "Nb(OEt)5 + H2O → Nb(OH)(OEt)4 + EtOH", "what": "Exchange of OEt in pentaethoxoniobium with H2O, in the gas", "ligands": {"OEt": "ethoxo", "OH": "hydroxo"}, "about": "Each species is calculated as one uncharged molecule in vacuum, in its lowest form found, whatever its form in a real solid, liquid or vapour. Molecules are chosen to fill series, and some have never been made.", "series": ["Exchange of X in NbX5 with H2O, in the gas", "Exchange of OEt in Nb(OEt)5 with a co-reactant, in the gas"], "method": {"program": "The DFT code, in Gaussian basis sets, with all electrons and scalar relativity (X2C).", "structures": "Shapes, conformers and spins were searched with the learned potential OrbMol-v2. The lowest few of each spin were then relaxed in PBE0-D3(BJ), which also gave the harmonic vibrations. That used x2c-TZVPPall on C and H, and the energies' basis on other atoms.", "energies": "Single points on those structures, each with a search for lower electronic states, in x2c-TZVPPall (quadruple zeta from K on) with added diffuse functions, and with no counterpoise correction. Open shells are unrestricted, and so is a singlet where that lowers it. Each species has the spin that is lowest in ωB97M-V, which is the main method. ωB97M(2) is a double hybrid.", "CCSD(T)": "On restricted Hartree–Fock orbitals, in x2c-TZVPPall, plus MP2's change on going to x2c-QZVPPall with added diffuse functions. Hf to Hg instead have cc-pwCVTZ-PP and cc-pwCVQZ-PP, with core potentials. The valence is correlated, with any shells just under it, and the rest is frozen. It isn't extrapolated to a complete basis.", "thermal_terms": "An ideal gas at 1 bar, of rigid rotors with PBE0-D3(BJ)'s unscaled harmonic vibrations. The entropy of modes under about 100 cm⁻¹ is damped by Grimme's formula. Only one conformer counts, so entropies and free energies of floppy molecules are rough. All the methods share these terms, and the spin–orbit shift.", "charges_and_bond_orders": "Intrinsic charges and spin populations come from the DFT code's own form of intrinsic atomic orbitals, and bond orders are Wiberg–Mayer indices in similar orbitals.", "spin_orbit_coupling": "Its shift is that of self-consistent two-component PBE0, in a triple-zeta basis with spin–orbit core potentials on heavy atoms. A light degenerate radical has its first-order lowering instead, and a free F, Cl or Br atom has its hydride's shift plus that lowering (an atom's from the DFT code's built-in PBE atom)."}, "check_against_measurements": "This reaction counts as unchecked, as the check had too few cases like it. On 30 measured exchange enthalpies (nearly all the mean, per ligand, of replacing all of a centre's halides, methyls or hydrides with HF or water), ωB97M-V is off by a mean of 5 kJ/mol (11%), and passes the marks that were set beforehand.", "check_of_the_search": "Of 139 random reactions that were searched again, with 2.5 times the effort and other random starts, 0 of 263 species and 2 of 32 saddles came out over 4 kJ/mol lower. The largest fall in a barrier was 41 kJ/mol (13%). The reaction enthalpies moved by a mean of 0.1 kJ/mol (0.04%). That leaves out 1 whose repeat hadn't ended.", "products_less_reactants": {"enthalpy_at_298_K_kJ_per_mol": {"ωB97M-V": 9.9, "PBE0-D3(BJ)": 8.7, "r²SCAN-D4": 7.9, "ωB97M(2)": 11.7, "CCSD(T)": 14.4}, "agreement": "The 5 values agree on its sign. They span 6 kJ/mol, or 65% of ωB97M-V's.", "its_parts_kJ_per_mol": {"ωB97M-V electronic energy": 8.4, "spin–orbit shift": 0.0, "PBE0-D3(BJ) zero-point energy": 5.6, "heating to 298 K": -4.1}, "PBE0-D3(BJ)_entropy_at_298_K_J_per_mol_K": 28, "ωB97M-V_Gibbs_energy_at_1_bar_kJ_per_mol": {"298 K": 2, "500 K": -6, "700 K": -14}, "D3(BJ)_dispersion's_part_of_PBE0's_value_kJ_per_mol": 10.1}, "barrier": {"path": "One step, in the reactant's spin, in which one molecule of the co-reactant binds to the centre, and passes a hydrogen to the leaving ligand's donor atom. No other mechanism was searched, and one may be faster. Any complex of the two reactants isn't calculated here. Where a Lewis acid meets a base such as NH3 or H2O, the barrier from their complex can be higher by 100 kJ/mol or more.", "search": "It's the lowest found in 48 tries with the learned potential OrbMol-v2, refined in PBE0-D3(BJ). Only the potential's own saddle, which lies close by, was followed downhill to both sides.", "check_against_measurements": "This kind of step is unchecked, as the check had no such case. A check on 9 measured activation energies (of β-hydride elimination from alkyls of B, Al and Ga, and of the decay of SiH4, Si2H6 and GeH4) missed its marks, as only 5 gave a saddle in PBE0. With ωB97M-V added for such saddles, 9 of the same cases give one, and ωB97M-V is off by a mean of 10 kJ/mol (6.3%), and most on Si2H6, whose saddle lies under its products. Its changes between like molecules are 83% off, and too few are clear for a verdict.", "notes": ["The saddle lies below the separate reactants, which first bind to each other.", "In enthalpy the saddle lies below the separate products, so parting those takes more than this barrier."], "from_the_separate_reactants_to_the_saddle_without_tunnelling": {"enthalpy_at_298_K_kJ_per_mol": {"ωB97M-V": -18.9, "PBE0-D3(BJ)": -19.1, "r²SCAN-D4": -27.8, "ωB97M(2)": -17.5}, "agreement": "The 4 values agree on its sign. They span 10 kJ/mol, or 54% of ωB97M-V's.", "its_parts_kJ_per_mol": {"ωB97M-V electronic energy": -13.9, "spin–orbit shift": 0.0, "PBE0-D3(BJ) zero-point energy": 1.3, "heating to 298 K": -6.3}, "PBE0-D3(BJ)_entropy_at_298_K_J_per_mol_K": -169, "ωB97M-V_Gibbs_energy_at_1_bar_kJ_per_mol": {"298 K": 32, "500 K": 66, "700 K": 99}, "D3(BJ)_dispersion's_part_of_PBE0's_value_kJ_per_mol": -14.2}, "saddle_in_PBE0-D3(BJ)": {"imaginary_wavenumber_cm⁻¹": 855, "breaking": [{"bond": "O–H", "length_Å": 1.211, "order": 0.41}, {"bond": "Nb–O", "length_Å": 2.194, "order": 0.37}], "forming": [{"bond": "O–H", "length_Å": 1.197, "order": 0.42}, {"bond": "Nb–O", "length_Å": 2.214, "order": 0.37}], "moving_hydrogen's_intrinsic_charge_e": 0.37, "centre's_intrinsic_charge_e": 1.8, "atoms_Å": "Nb 0.000 0.000 0.000; C -2.360 -3.046 -0.270; C -2.183 -1.995 0.802; O -1.678 -0.805 0.262; H -2.756 -3.967 0.163; H -3.054 -2.699 -1.038; H -1.403 -3.266 -0.746; H -3.141 -1.768 1.281; H -1.497 -2.354 1.579; C 2.309 -2.834 2.241; C 1.654 -2.527 0.913; O 0.886 -1.367 0.999; H 1.556 -2.960 3.021; H 2.976 -2.023 2.539; H 2.896 -3.753 2.175; H 1.012 -3.361 0.604; H 2.412 -2.414 0.129; C -0.402 0.874 3.700; C 0.697 1.220 2.721; O 0.212 1.233 1.406; H -1.225 1.586 3.623; H -0.790 -0.126 3.496; H -0.020 0.894 4.722; H 1.510 0.488 2.795; H 1.112 2.209 2.942; C 3.606 1.807 0.131; C 3.221 0.383 -0.196; O 1.985 0.353 -0.866; H 3.701 2.399 -0.781; H 2.845 2.270 0.761; H 4.560 1.837 0.663; H 3.983 -0.078 -0.834; H 3.168 -0.208 0.727; C 0.253 3.328 -2.108; C -0.144 1.916 -2.476; O -0.544 1.202 -1.347; H 0.552 3.885 -2.999; H -0.580 3.850 -1.635; H 1.091 3.311 -1.409; H 0.705 1.404 -2.947; H -0.972 1.924 -3.194; O 0.631 -1.323 -1.660; H 1.580 -0.593 -1.476; H 0.199 -1.134 -2.494"}}, "rates": {"method": "Transition-state theory for this one path, with no tunnelling or recrossing, for a free precursor molecule in 100 Pa of the co-reactant. It's capped where the step or its reverse would outrun the collisions of hard spheres 5 Å across. Where the two bind by over about 90 kJ/mol, most of the precursor can be held as their complex, and reacts more slowly than this. It's the forward rate alone, in the high-pressure limit, so a small molecule at a reactor's pressure can be far slower, and a surface far faster. The rates aren't checked against measurements, and an error of 10 kJ/mol changes one 8-fold at 300 °C. The methods share their entropies, whose error can be tenfold too, and isn't in the spread.", "200 °C": {"log10_of_the_rate_per_s": {"ωB97M-V": 3.3, "PBE0-D3(BJ)": 3.3, "r²SCAN-D4": 4.2, "ωB97M(2)": 3.1}, "spread_across_methods_in_powers_of_ten": 1.1, "in_ωB97M-V": {"set_by": "the saddle", "ΔH_kJ_per_mol": -19, "log10_of_the_prefactor_of_exp(−ΔH/RT)_per_s": 1.1}}, "300 °C": {"log10_of_the_rate_per_s": {"ωB97M-V": 3.0, "PBE0-D3(BJ)": 3.0, "r²SCAN-D4": 3.8, "ωB97M(2)": 2.9}, "spread_across_methods_in_powers_of_ten": 0.9, "in_ωB97M-V": {"set_by": "the saddle", "ΔH_kJ_per_mol": -19, "log10_of_the_prefactor_of_exp(−ΔH/RT)_per_s": 1.3}}, "400 °C": {"log10_of_the_rate_per_s": {"ωB97M-V": 2.8, "PBE0-D3(BJ)": 2.8, "r²SCAN-D4": 3.5, "ωB97M(2)": 2.7}, "spread_across_methods_in_powers_of_ten": 0.8, "in_ωB97M-V": {"set_by": "the saddle", "ΔH_kJ_per_mol": -18, "log10_of_the_prefactor_of_exp(−ΔH/RT)_per_s": 1.4}}}, "species": [{"species": "Nb(OEt)5", "name": "pentaethoxoniobium", "formula": "C10H25NbO5", "spin": "singlet", "starts_relaxed": {"by the learned potential": 56, "by DFT, until clearly higher": 2}, "in_PBE0-D3(BJ)": {"bonds_to_the_centre": [{"ligand": "OEt", "count": 3, "distances_Å": {"Nb–O": 1.913}, "bond_order": 0.89, "relaxed_force_constant_N_per_m": 302, "ligand's_intrinsic_charge_e": -0.38}, {"ligand": "OEt", "count": 2, "distances_Å": {"Nb–O": 1.888}, "bond_order": 0.94, "relaxed_force_constant_N_per_m": 356, "ligand's_intrinsic_charge_e": -0.35}], "angles_degrees": {"O–Nb–O": [85, 86, 89, 90, 93, 97, 119, 122, 171]}, "centre's_charge_e": {"intrinsic": 1.8, "Bader": 2.86}, "dipole_moment_D": 1.21, "highest_filled_level_eV": -7.56, "orbital_gap_eV": 6.63, "zero_point_energy_kJ_per_mol": 923.7, "entropy_at_298_K_J_per_mol_K": 681, "strongest_harmonic_infrared_bands_[cm⁻¹,km/mol]": [[596, 420], [1103, 307], [1138, 629], [1165, 757], [3126, 208]], "atoms_Å": "Nb 0.000 0.000 0.000; C -3.704 -0.780 -0.136; C -2.577 -1.250 -1.029; O -1.363 -1.303 -0.326; H -4.650 -0.770 -0.682; H -3.811 -1.440 0.727; H -3.509 0.230 0.230; H -2.788 -2.256 -1.406; H -2.476 -0.586 -1.895; C 1.273 -3.388 2.100; C 0.250 -2.276 2.166; O 0.613 -1.214 1.343; H 2.256 -3.027 2.408; H 1.351 -3.773 1.081; H 0.986 -4.212 2.757; H 0.151 -1.919 3.199; H -0.734 -2.645 1.847; C -1.316 0.999 3.433; C -0.020 1.344 2.736; O -0.182 1.348 1.343; H -2.100 1.707 3.158; H -1.647 -0.003 3.152; H -1.190 1.027 4.518; H 0.763 0.630 3.016; H 0.318 2.342 3.036; C 3.726 0.108 0.165; C 2.865 -0.723 -0.758; O 1.612 -0.120 -0.974; H 3.869 1.110 -0.241; H 3.258 0.192 1.147; H 4.706 -0.358 0.292; H 3.346 -0.840 -1.734; H 2.715 -1.723 -0.335; C -1.218 3.308 -2.276; C -1.732 2.304 -1.270; O -0.868 1.216 -1.168; H -1.902 4.156 -2.349; H -0.237 3.679 -1.976; H -1.125 2.852 -3.263; H -2.729 1.952 -1.565; H -1.825 2.767 -0.279"}}, {"species": "H2O", "name": "water", "formula": "H2O", "smiles": "O", "spin": "singlet"}, {"species": "Nb(OH)(OEt)4", "name": "tetraethoxo(hydroxo)niobium", "formula": "C8H21NbO5", "spin": "singlet", "starts_relaxed": {"by the learned potential": 48, "by DFT, until clearly higher": 2}, "in_PBE0-D3(BJ)": {"bonds_to_the_centre": [{"ligand": "OH", "count": 1, "distances_Å": {"Nb–O": 1.95}, "bond_order": 0.84, "relaxed_force_constant_N_per_m": 298, "ligand's_intrinsic_charge_e": -0.43}, {"ligand": "OEt", "count": 3, "distances_Å": {"Nb–O": 1.886}, "bond_order": 0.94, "relaxed_force_constant_N_per_m": 355, "ligand's_intrinsic_charge_e": -0.34}, {"ligand": "OEt", "count": 1, "distances_Å": {"Nb–O": 1.902}, "bond_order": 0.92, "relaxed_force_constant_N_per_m": 327, "ligand's_intrinsic_charge_e": -0.34}], "angles_degrees": {"O–Nb–O": [81, 86, 91, 93, 94, 96, 115, 121, 123, 167]}, "centre's_charge_e": {"intrinsic": 1.8, "Bader": 2.85}, "dipole_moment_D": 0.67, "highest_filled_level_eV": -7.71, "orbital_gap_eV": 6.88, "zero_point_energy_kJ_per_mol": 775.6, "entropy_at_298_K_J_per_mol_K": 627, "strongest_harmonic_infrared_bands_[cm⁻¹,km/mol]": [[571, 230], [1104, 215], [1136, 298], [1164, 399], [1176, 470]], "atoms_Å": "Nb 0.000 0.000 0.000; O -1.724 0.906 0.093; H -1.840 1.544 0.799; C 2.807 -0.767 -2.326; C 1.943 0.472 -2.299; O 1.425 0.708 -1.012; H 3.230 -0.914 -3.323; H 2.218 -1.650 -2.072; H 3.627 -0.681 -1.612; H 1.113 0.371 -3.007; H 2.525 1.353 -2.586; C -1.402 -3.381 1.017; C -0.067 -3.017 0.408; O 0.310 -1.708 0.754; H -1.367 -3.290 2.104; H -1.669 -4.409 0.764; H -2.186 -2.720 0.641; H -0.112 -3.105 -0.683; H 0.715 -3.693 0.769; C -0.249 0.630 3.879; C 0.000 1.592 2.738; O 0.425 0.930 1.596; H -0.567 1.170 4.773; H -1.026 -0.089 3.612; H 0.661 0.076 4.112; H 0.758 2.332 3.017; H -0.920 2.160 2.521; C -1.835 -0.331 -3.643; C -2.016 -0.865 -2.240; O -0.824 -0.797 -1.518; H -1.072 -0.897 -4.180; H -2.772 -0.403 -4.201; H -1.534 0.717 -3.615; H -2.348 -1.910 -2.273; H -2.778 -0.286 -1.706"}}, {"species": "EtOH", "name": "ethanol", "formula": "C2H6O", "smiles": "CCO", "spin": "singlet"}], "run_times": ["search over shapes, conformers and spins, with the learned potential OrbMol-v2, 4 runs (3 to 41 atoms): 13 to 831 s each on 4 vCPUs (AMD EPYC).", "PBE0-D3(BJ) relaxations and vibrations, in the DFT code, 2 runs (35 to 41 atoms): 675 to 899 s each on 16 vCPUs (AMD EPYC).", "single points in four functionals, with PBE0's charges and bond orders, in the DFT code, 3 runs (35 to 44 atoms): 275 to 446 s each on 16 vCPUs (AMD EPYC).", "PBE0-D3(BJ) relaxations and vibrations, in the DFT code, 2 runs (3 to 9 atoms): 7 to 13 s each on 4 vCPUs (AMD EPYC).", "single points in four functionals, with PBE0's charges and bond orders, in the DFT code, 2 runs (3 to 9 atoms): 13 to 28 s each on 4 vCPUs (AMD EPYC).", "PBE0 single points without and with spin–orbit coupling, in the DFT code, 3 runs (35 to 44 atoms): 29 to 46 s each on 16 vCPUs (AMD EPYC).", "CCSD(T) in a triple-zeta basis, and MP2 in a quadruple-zeta one, in the DFT code, 2 runs (35 to 41 atoms): 75 to 178 s each on one H200.", "PBE0 single points without and with spin–orbit coupling, in the DFT code, 2 runs (3 to 9 atoms): 3 to 4 s each on 4 vCPUs (AMD EPYC).", "CCSD(T) in a triple-zeta basis, and MP2 in a quadruple-zeta one, in the DFT code (3 atoms): 3 s on 4 vCPUs (AMD EPYC).", "CCSD(T) in a triple-zeta basis, and MP2 in a quadruple-zeta one, in the DFT code (9 atoms): 7 s on 8 vCPUs (AMD EPYC).", "search for the saddle point, with the learned potential OrbMol-v2 (44 atoms): 2,523 s on 4 vCPUs (AMD EPYC).", "PBE0-D3(BJ) saddle search and vibrations, in the DFT code (44 atoms): 812 s on 16 vCPUs (AMD EPYC)."]}